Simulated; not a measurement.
{"formula": "CaSi3", "space_group": "I4/mmm", "property": "Seebeck coefficient against doping and temperature", "of": {"carriers": "holes"}, "method": {"name": "Boltzmann equation at a constant relaxation time, on r²SCAN's bands with spin–orbit coupling", "program": "The DFT code and BoltzTraP2 26.3.1", "known_error": "In our tests on six undoped semimetals at 300 K, it had the wrong sign in four, and missed the measured coefficients by 9 to 177 μV/K. In later tests with the DFT code on ScAs and WSi₂, whose bands overlap by over 1 eV, it had the right signs, and missed their small coefficients by up to 7 μV/K. Our only test on a doped crystal whose bands overlap by over 0.1 eV in r²SCAN was Cu₃SbSe₄, which is really a semiconductor, and there it missed measured coefficients by up to 340 μV/K."}, "notes": ["Each mass is that of one parabolic band with as many holes and the same conductivity or Seebeck coefficient. Those are of the holes alone, and count the undoped crystal's own among them.", "The values without an axis are for grains of all orientations side by side.", "While one sign of carrier conducts, the coefficient depends on how the relaxation time changes with energy, and not on its length. The second set of values has scattering in proportion to the density of states, which in doped crystals missed measurements by more, nearly always falling short, and sometimes had the wrong sign. Among undoped semimetals it had the measured sign in CoSi, NbP, NbAs, TaAs and ScAs, but on r²SCAN's bands not in Fe₂VAl.", "Doping only moves the Fermi level in the static crystal's bands, which is crude at 10²¹ per cm³. Phonon drag and polarons are left out, and whether the crystal can be so doped or so heated isn't calculated."], "caution": "Some of these results are doubtful; see the notes after them.", "values": {"seebeck_coefficient_microvolt_per_K": null}, "structure": {"cell": {"a": 7.215, "c": 11.397}, "sites": [["Ca", "4d", 0, 0.5, 0.25], ["Ca", "4e", 0, 0, 0.177], ["Si", "8i", 0.3353, 0, 0], ["Si", "16m", 0.188, 0.188, 0.3959]], "relaxed_in": "r²SCAN", "starting_structure": "a calculated one from the Materials Project"}, "ground_state": {"method": "r²SCAN", "program": "dft", "energy_above_hull_meV_per_atom": 163, "magnetic_order": "none"}, "notes_on_the_results": {"notes": ["The interpolation misses further points by about 13 meV and puts a band edge 46 meV beyond every calculated level, which is more than our check allows. So the figures are only a guide, and aren't counted as this crystal's values.", "The undoped crystal's own electrons and holes change the coefficient by 10 μV/K or more up to 10²¹ per cm³ at 300 K, up to 10²¹ at 600 K and up to 10²¹ at 900 K, and the second set's often at heavier doping and lower temperature too. Those values hang on the overlap, and on giving electrons and holes the same relaxation time. r²SCAN can close a real gap.", "The bands have an overlap of 1.56 eV, against an overlap of 1.54 eV without spin–orbit coupling. A narrow gap or an overlap can change much with the method, and these results with it.", "Within 0.3 eV of their top, the valence bands have maxima at Γ (one valley).", "BoltzTraP2 interpolated the bands from 612 k-points that symmetry leaves distinct, and misses further points in and around the overlap by about 13 meV.", "If the real crystal has a gap, even HSE06 may leave it too narrow or closed, since the structure was relaxed without one, which can move the bonds that set it.", "The undoped values hang on the overlap, and the coefficient above all on the assumption that electrons and holes have the same relaxation time. At 600 and 900 K the two sets disagree even in its sign, so the bands alone don't settle it.", "The highest power factor is sought among the dopings of 10¹⁷ to 10²¹ per cm³ that give the coefficient the carriers' own sign, and leave the Fermi level within 0.5 eV of the overlap. At 600 and 900 K it is still rising at one of those limits. At 300, 600 and 900 K its coefficient is under 100 μV/K in size, so the carriers' own conduction of heat would leave a poor thermoelectric."]}, "run_times": {"this_property": ["r²SCAN+SOC single point with band energies, 4 runs (16 atoms, 200 k-points): from 21 s (bands at 18 k-points) to 1.8 min (bands at 257 k-points) on 16 vCPUs (AMD EPYC), summing to 4.1 min.", "BoltzTraP2, band interpolation and Boltzmann transport (16 atoms, 19 bands, 612 irreducible k-points): 17 s on 4 vCPUs (AMD EPYC).", "BoltzTraP2, band interpolation and search for valleys (16 atoms, 19 bands, 612 irreducible k-points): 14 s on 4 vCPUs (AMD EPYC).", "Together these used 68 vCPU-minutes."]}}